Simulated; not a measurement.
{"formula": "SrMgPdGe2", "space_group": "I-4m2", "property": "Bader charges", "method": {"name": "r²SCAN, with Bader's analysis of the density", "program": "our DFT code", "known_error": "In our tests on over 100 crystals, our DFT code's and VASP's mean charges of an element differed by 0.01 e in the median, and by about 0.3 e at most, in perchlorates, where our DFT code's match a calculation with all the electrons."}, "notes": ["A Bader charge is not an oxidation state: in a salt it's usually smaller, and in an alloy it also counts how the atoms share the space.", "Our own script averages the atoms' charges, and gives any maximum of the density on a bond between two like atoms of a non-metal or metalloid to those atoms.", "Electrons between the atoms, as in an electride, count as an atom's unless the density has a maximum there."], "values": {"mean_charges_e": {"Sr": 1.37, "Mg": 1.56, "Pd": -0.84, "Ge": -1.04}, "mean_basin_volumes_Å3": {"Sr": 18.7, "Mg": 6.3, "Pd": 24.8, "Ge": 27.0}}, "structure": {"cell": {"a": 4.317, "c": 11.159}, "sites": [["Sr", "2a", 0, 0, 0], ["Mg", "2c", 0, 0.5, 0.25], ["Pd", "2d", 0, 0.5, 0.75], ["Ge", "4e", 0, 0, 0.3876]], "relaxed_in": "r²SCAN", "starting_structure": "a calculated one from the Alexandria database"}, "ground_state": {"method": "r²SCAN", "program": "our DFT code", "energy_above_hull_meV_per_atom": 14, "magnetic_order": "none"}, "run_times": {"this_property": ["Our DFT code, r²SCAN single point with Bader charges (5 atoms, 864 k-points): 17 s on 4 vCPUs (AMD EPYC)."]}}